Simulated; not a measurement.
{"formula": "Hf4TiIn", "space_group": "C2/m", "property": "relaxed structure and formation energy", "method": {"name": "r²SCAN", "program": "dft", "known_error": "On alloys and other crystals with few anions or none in our tests, it missed measured formation enthalpies by 0.05 eV per atom and volumes by 1.5% on average. Its competing phases and elements may have used any of our builds. Put on one zero, their energies agreed within 0.13 meV per atom in nine of ten, but about one magnetic run in fifty ended in another state."}, "notes": ["A learned potential took the relaxation's first steps, and DFT finished it. No distortion of lower symmetry was looked for, except any that an order of spins or orbitals brings, so the crystal may be unstable against one.", "The values with spin–orbit coupling rest on a further run, with no atom moved and the spins started along c. All the others leave it out.", "The hull is built from a list of measured and predicted phases of these elements, in the same method. Most of those were relaxed by a learned potential and then loosely by DFT, which in a few left the potential's cell as it was.", "In our tests the cohesive energies of 22 transition metals missed by 0.4 eV per atom on average, and a compound carries its elements' errors in proportion.", "The states at the Fermi level are averaged over about 0.1 eV.", "A label such as Hf1 counts that element's sites, in the structure's order.", "The formation energy is relative to hcp Hf, ω-Ti (lower in r²SCAN than its usual form) and tetragonal In.", "Our list of phases has no other structure of this formula, so none was compared.", "r²SCAN can give a metal moments that are too large, or that the real one lacks, and can choose the wrong order."], "caution": "Some of these results are doubtful; see the notes after them.", "values": {"formation_energy_eV_per_atom": -0.052, "energy_above_hull_meV_per_atom": 75, "cohesive_energy_eV_per_atom": 5.47, "band_gap_eV": 0.0, "states_at_fermi_level_per_eV_per_atom": 0.85, "unenhanced_sommerfeld_coefficient_mJ_per_K2_per_mol_of_atoms": 2.01, "density_g_per_cm3": 11.42, "volume_Å3_per_atom": 21.25, "magnetic_order": "ferromagnetic", "kind_of_order_is_decided_in_this_method": false, "net_moment_μB_per_formula_unit": 0.73, "formation_energy_with_spin_orbit_eV_per_atom": -0.056, "band_gap_with_spin_orbit_eV": 0.0, "states_at_fermi_level_with_spin_orbit_per_eV_per_atom": 0.87, "dimensions_of_bonding": 3, "is_polar": false, "nearest_neighbours_Å": {"Hf–Hf": 3.04, "Hf–In": 3.08, "Hf–Ti": 3.08}, "neighbours": {"Hf1": "7 Hf (1 at 3.04, 4 at 3.13 and 2 at 3.14 Å), 3 Ti (2 at 3.08 and 1 at 3.17 Å) and 2 In at 3.08 Å [cuboctahedron]", "Hf2": "3 In (2 at 3.09 and 1 at 3.14 Å), 2 Ti at 3.09 Å and 7 Hf (1 at 3.10, 2 at 3.11 and 4 at 3.13 Å) [cuboctahedron]", "Ti": "10 Hf (4 at 3.08, 4 at 3.09 and 2 at 3.17 Å) and 2 In at 3.13 Å [cuboctahedron]", "In": "10 Hf (4 at 3.08, 4 at 3.09 and 2 at 3.14 Å) and 2 Ti at 3.13 Å [cuboctahedron]"}, "lowest_mixture_of_other_formulas": [{"formula": "Hf3In", "space_group": "I4/mmm", "share_of_atoms": 0.667, "formation_energy_eV_per_atom": -0.185, "structure_is_by_analogy": true}, {"formula": "HfTi2", "space_group": "P6/mmm", "share_of_atoms": 0.25, "formation_energy_eV_per_atom": -0.017, "structure_is_from": "OQMD"}, {"formula": "Hf", "share_of_atoms": 0.083}], "energy_above_that_mixture_meV_per_atom": 75}, "structure": {"cell": {"a": 5.344, "b": 9.386, "c": 5.352, "beta": 108.23}, "sites": [["Hf", "4g", 0, 0.3378, 0], ["Hf", "4h", 0, 0.1654, 0.5], ["Ti", "2a", 0, 0, 0], ["In", "2d", 0, 0.5, 0.5]], "relaxed_in": "r²SCAN", "before_relaxation": {"source": "a calculated one from the Alexandria database", "space_group": "C2/m", "cell": {"a": 5.353, "b": 9.399, "c": 5.352, "beta": 108.24}, "sites": [["Hf", "4g", 0, 0.3382, 0], ["Hf", "4h", 0, 0.1643, 0.5], ["Ti", "2a", 0, 0, 0], ["In", "2d", 0, 0.5, 0.5]]}}, "notes_on_the_results": {"notes": ["The magnetic order is undecided, since the lowest states are too close to rank with confidence."]}, "run_times": {"relaxation_and_ground_state": ["The learned potential PET-MAD, first guess at the structure, which DFT may not use (6 atoms): 8 s on 4 vCPUs (AMD EPYC).", "r²SCAN single point, 5 runs (6 atoms): from 12 s (80 k-points, spin-polarised) to 40 s (288 k-points, spin-polarised, light settings) on 4 vCPUs (Intel Xeon), summing to 2.4 min.", "r²SCAN single point, 10 runs (spin-polarised): from 11 s (12 atoms, 147 k-points, light settings) to 2.8 min (24 atoms, 288 k-points) on 16 vCPUs, summing to 7.9 min.", "r²SCAN relaxation, 3 runs (spin-polarised): from 22 s (12 atoms, 168 k-points, 4 steps) to 2.8 min (24 atoms, 84 k-points, 5 steps) on 16 vCPUs, summing to 3.7 min.", "r²SCAN single point with band energies (6 atoms, 1,152 k-points, bands at 476 k-points, spin-polarised): 69 s on 16 vCPUs (Intel Xeon).", "r²SCAN single point with density of states (6 atoms, 180 k-points, 1,440-point k-mesh for the density of states, spin-polarised): 10 s on 16 vCPUs (AMD EPYC).", "r²SCAN+SOC single point with density of states (6 atoms, 180 k-points, 1,440-point k-mesh for the density of states): 42 s on 16 vCPUs (AMD EPYC).", "Together these used 3.8 vCPU-hours."]}}